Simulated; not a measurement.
{"formula": "LiNiZnGa", "space_group": "F-43m", "property": "Bader charges", "method": {"name": "r²SCAN, with Bader's analysis of the density", "program": "our DFT code", "known_error": "In our tests on over 100 crystals, our DFT code's and VASP's mean charges of an element differed by 0.01 e in the median, and by about 0.3 e at most, in perchlorates, where our DFT code's match a calculation with all the electrons."}, "notes": ["A Bader charge is not an oxidation state: in a salt it's usually smaller, and in an alloy it also counts how the atoms share the space.", "Our own script averages the atoms' charges, and gives any maximum of the density on a bond between two like atoms of a non-metal or metalloid to those atoms.", "Electrons between the atoms, as in an electride, count as an atom's unless the density has a maximum there."], "structure": {"cell": {"a": 5.815}, "sites": [["Li", "4a", 0, 0, 0], ["Ni", "4b", 0.5, 0.5, 0.5], ["Zn", "4c", 0.25, 0.25, 0.25], ["Ga", "4d", 0.75, 0.75, 0.75]], "relaxed_in": "r²SCAN", "starting_structure": "a calculated one from the Open Quantum Materials Database"}, "values": {"mean_charges_e": {"Li": 0.84, "Ni": -0.63, "Zn": -0.04, "Ga": -0.16}, "mean_basin_volumes_Å3": {"Li": 3.0, "Ni": 15.0, "Zn": 14.6, "Ga": 16.6}}, "ground_state": {"method": "r²SCAN", "program": "our DFT code", "energy_above_hull_meV_per_atom": 3, "magnetic_order": "none"}, "run_times": {"this_property": ["Our DFT code, r²SCAN single point with Bader charges (4 atoms, 16×16×16 k-mesh): 9 s on 4 vCPUs (Intel Xeon)."]}}